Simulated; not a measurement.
{"formula": "KCaNb2O6F", "space_group": "Imma", "property": "effective masses", "method": {"name": "r²SCAN without spin–orbit coupling or phonons, as the bare bands' conductivity masses, averaged over each edge's carriers at 300 K", "program": "The DFT code and BoltzTraP2 26.3.1", "known_error": "In our tests against HSE06 with spin–orbit coupling, r²SCAN's mean masses were 8% off for the electrons of 12 semiconductors and 13% off for the holes of nine, which were mostly too light."}, "notes": ["A carrier's mass is the harmonic mean over directions.", "The distance to the next band is the least at one k-point, among the states within 0.1 eV of the edge.", "Coordinates of k are in the reciprocal axes of the conventional cell.", "The remaining notes are on the crystal's structure and ground state.", "In a wide-gap oxide of Ti, V, Nb, Ta, Mo or W, the gap in r²SCAN is typically 0 to 15% below the measured edge of absorption, by our tests."], "values": {"electron_mass_mₑ": 0.86, "electron_masses_by_direction_mₑ": {"along a": 0.62, "along c": 0.98, "along b": 1.2}, "electron_density_of_states_mass_mₑ": 0.88, "effective_density_of_conduction_states_at_300_K_per_cm3": 2.1e+19, "conduction_bottom_at": "Γ", "distance_to_the_next_conduction_band_eV": 0.03, "hole_mass_mₑ": 2.6, "hole_masses_by_direction_mₑ": {"along b": 1.9, "along c": 2.5, "along a": 4.2}, "hole_density_of_states_mass_mₑ": 4.9, "effective_density_of_valence_states_at_300_K_per_cm3": 2.7e+20, "valence_top_at": "near k = (0, 0.75, 0)", "distance_to_the_next_valence_band_eV": 0.0}, "structure": {"cell": {"a": 7.372, "b": 7.522, "c": 10.606}, "sites": [["K", "4c", 0.25, 0.25, 0.25], ["Ca", "4a", 0, 0, 0], ["Nb", "4b", 0, 0, 0.5], ["Nb", "4d", 0.25, 0.25, 0.75], ["O", "4e", 0, 0.25, 0.4412], ["O", "4e", 0, 0.25, 0.8173], ["O", "16j", 0.195, 0.0634, 0.6225], ["F", "4e", 0, 0.25, 0.0979]], "relaxed_in": "r²SCAN", "starting_structure": "a calculated one from the Materials Project"}, "ground_state": {"method": "r²SCAN", "program": "dft", "energy_above_hull_meV_per_atom": 13, "magnetic_order": "none"}, "run_times": {"this_property": ["r²SCAN single point with band energies, 5 runs (22 atoms, 3×3×3 k-mesh): from 8 s (bands at 38 k-points) to 62 s (bands at 320 k-points) on 16 vCPUs (Intel Xeon), summing to 2.2 min.", "r²SCAN single point with band energies, 2 runs (22 atoms, 3×3×3 k-mesh): 14 s (bands at 15 k-points) and 14 s (bands at 1 k-point) on 4 vCPUs (Intel Xeon).", "BoltzTraP2, band interpolation and Boltzmann transport (22 atoms, 11 bands, 513 irreducible k-points): 23 s on 4 vCPUs (AMD EPYC).", "Together these used 39 vCPU-minutes."]}}